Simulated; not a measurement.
{"formula": "KCa4(BO3)3", "space_group": "Ama2", "property": "effective masses", "method": {"name": "r²SCAN without spin–orbit coupling or phonons, as the bare bands' conductivity masses, averaged over each edge's carriers at 300 K", "program": "The DFT code and BoltzTraP2 26.3.1", "known_error": "We have no test on bands as narrow as its holes', whose masses depend strongly on the functional, and whose real carriers often hop as small polarons, while in our tests the electrons' masses of 12 semiconductors were 8% off HSE06's."}, "notes": ["A carrier's mass is the harmonic mean over directions.", "The distance to the next band is the least at one k-point, among the states within 0.1 eV of the edge.", "Coordinates of k are in the reciprocal axes of the conventional cell.", "The remaining notes are on the crystal's structure and ground state.", "The gap in r²SCAN is typically 20 to 30% too narrow, by our tests."], "structure": {"cell": {"a": 10.602, "b": 11.477, "c": 6.508}, "sites": [["K", "4b", 0.25, 0.0812, 0.0005], ["Ca", "4a", 0, 0, 0.469], ["Ca", "4b", 0.25, 0.3468, 0.2413], ["Ca", "8c", 0.0288, 0.2866, 0.6102], ["B", "4a", 0, 0, 0.8963], ["B", "4b", 0.25, 0.1211, 0.4438], ["B", "4b", 0.25, 0.3267, 0.8184], ["O", "4a", 0, 0, 0.1063], ["O", "4b", 0.25, 0.0342, 0.586], ["O", "4b", 0.25, 0.3523, 0.6134], ["O", "8c", 0.0264, 0.3983, 0.2909], ["O", "8c", 0.1376, 0.1657, 0.3636], ["O", "8c", 0.1379, 0.3087, 0.924]], "relaxed_in": "r²SCAN", "starting_structure": "a measured one from the Crystallography Open Database"}, "values": {"electron_mass_mₑ": 0.57, "electron_masses_by_direction_mₑ": {"along b": 0.51, "along a": 0.56, "along c": 0.66}, "electron_density_of_states_mass_mₑ": 0.56, "effective_density_of_conduction_states_at_300_K_per_cm3": 1.1e+19, "conduction_bottom_at": "Γ", "distance_to_the_next_conduction_band_eV": 0.57, "hole_mass_mₑ": 5.1, "hole_masses_by_direction_mₑ": {"along a": 2.9, "along c": 4.9, "along b": 22}, "hole_density_of_states_mass_mₑ": 5.4, "effective_density_of_valence_states_at_300_K_per_cm3": 3.1e+20, "valence_top_at": "zone-boundary point k = (0, 1, 0)", "distance_to_the_next_valence_band_eV": 0.03}, "ground_state": {"method": "r²SCAN", "program": "dft", "energy_above_hull_meV_per_atom": 0, "magnetic_order": "none"}, "run_times": {"this_property": ["r²SCAN single point with band energies, 5 runs (34 atoms, 24 k-points): from 23 s (bands at 35 k-points) to 2.5 min (bands at 320 k-points) on 16 vCPUs (AMD EPYC), summing to 7.0 min.", "BoltzTraP2, band interpolation and Boltzmann transport (34 atoms, 5 bands, 327 irreducible k-points): 7 s on 4 vCPUs (Intel Xeon).", "Together these used 1.9 vCPU-hours."]}}